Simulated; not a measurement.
{"formula": "TaO2(OH)", "space_group": "P1", "property": "band gap", "method": {"name": "HSE06, without phonons or spin–orbit coupling, but for the values that name the coupling", "program": "dft"}, "notes": ["The change that spin–orbit coupling makes to the gap is from HSE06 made self-consistent with it.", "Coordinates of k are in the reciprocal axes of the conventional cell."], "caution": "The crystal's structure or ground state is in some doubt; see the notes after the results.", "structure": {"cell": {"a": 6.598, "b": 6.62, "c": 6.621, "alpha": 109.03, "beta": 109.68, "gamma": 109.68}, "sites": [["Ta", "1a", 0, 0, 0], ["Ta", "1a", 0.0007, 0.4988, 0.4967], ["Ta", "1a", 0.5045, 0.015, 0.5019], ["Ta", "1a", 0.5345, 0.5463, 0.044], ["O", "1a", 0.0496, 0.3099, 0.2592], ["O", "1a", 0.195, 0.3994, 0.746], ["O", "1a", 0.2164, 0.994, 0.3026], ["O", "1a", 0.3466, 0.2198, 0.0443], ["O", "1a", 0.3456, 0.818, 0.6487], ["O", "1a", 0.4521, 0.7212, 0.2564], ["O", "1a", 0.6231, 0.3483, 0.7992], ["O", "1a", 0.6925, 0.8077, 0.992], ["O", "1a", 0.7049, 0.2229, 0.4154], ["O", "1a", 0.8237, 0.601, 0.302], ["O", "1a", 0.837, 0.0552, 0.7462], ["O", "1a", 0.9853, 0.7069, 0.7954], ["H", "1a", 0.0611, 0.2616, 0.7359], ["H", "1a", 0.4712, 0.2037, 0.1609], ["H", "1a", 0.4758, 0.8358, 0.7938], ["H", "1a", 0.7704, 0.4742, 0.8144]], "relaxed_in": "r²SCAN", "starting_structure": "a calculated one from the Alexandria database"}, "values": {"band_gap_eV": 4.3, "gap_type": "indirect", "valence_top_at": "zone-boundary point k = (−0.5, 0.5, 0.5)", "conduction_bottom_at": "Γ", "least_direct_gap_eV": 4.38, "least_direct_gap_at": "zone-boundary point k = (−0.5, 0.5, 0.5)", "band_gap_with_spin_orbit_eV": 4.22, "least_direct_gap_with_spin_orbit_eV": 4.37}, "measured": ["Measured on H2Ta2O6 (phase not stated): optical gap 4.7 eV (powder, described as N-doped, UV-vis diffuse reflectance)."], "ground_state": {"method": "r²SCAN", "program": "dft", "energy_above_hull_meV_per_atom": 20, "band_gap_eV": 3.25, "band_gap_with_spin_orbit_eV": 3.15, "magnetic_order": "none"}, "notes_on_the_results": {"notes": ["The remaining notes are on the crystal's structure and ground state.", "Learned potentials relaxed some other structures of this formula and put them higher, and DFT didn't calculate them, so one may still be lower."], "on_the_method": {"known_error": "In our tests on 35 oxides of early transition metals to which it gave over 4 eV, HSE06's gap was always wider than the measured one, mostly an edge of absorption, by 1.0 eV on average."}}, "run_times": {"this_property": ["HSE06 single point with band energies, 2 runs (20 atoms, 3×3×3 k-mesh): 17 s (bands at 9 k-points) and 19 s (bands at 1 k-point) on 16 vCPUs (AMD EPYC).", "HSE06+SOC single point with band energies (20 atoms, 3×3×3 k-mesh, bands at 1 k-point): 3.6 min on 16 vCPUs (Intel Xeon).", "Together these used 68 vCPU-minutes."]}}